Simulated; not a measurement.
{"formula": "MoTe2", "space_group": "P6_3mc", "property": "relaxed structure and formation energy", "method": {"name": "r²SCAN+rVV10", "program": "dft", "known_error": "On layered crystals in our tests, it missed measured formation enthalpies by 0.08 eV per atom and volumes by 1.9% on average. Its competing phases and elements may have used any of our builds. Put on one zero, their energies agreed within 0.13 meV per atom in nine of ten, but about one magnetic run in fifty ended in another state."}, "notes": ["A learned potential took the relaxation's first steps, and DFT finished it. No distortion of lower symmetry was looked for, except any that an order of spins or orbitals brings, so the crystal may be unstable against one.", "The values with spin–orbit coupling rest on a further run, with no atom moved. All the others leave it out.", "The hull is built from a list of measured and predicted phases of these elements, in the same method. Most of those were relaxed by a learned potential and then loosely by DFT, which in a few left the potential's cell as it was.", "In our tests the cohesive energies of 22 transition metals missed by 0.4 eV per atom on average, and a compound carries its elements' errors in proportion.", "A label such as Mo1 counts that element's sites, in the structure's order.", "The formation energy is relative to bcc Mo and trigonal Te.", "Without spin–orbit coupling, a narrow gap in r²SCAN+rVV10 of a compound of Sb, Te, Hg or Tl can be too wide as well as too narrow."], "values": {"formation_energy_eV_per_atom": -0.298, "energy_above_hull_meV_per_atom": 8, "cohesive_energy_eV_per_atom": 3.97, "band_gap_eV": 0.96, "gap_is_direct": false, "least_direct_gap_eV": 1.11, "density_g_per_cm3": 7.45, "volume_Å3_per_atom": 26.07, "magnetic_order": "none", "formation_energy_with_spin_orbit_eV_per_atom": -0.289, "band_gap_with_spin_orbit_eV": 0.94, "least_direct_gap_with_spin_orbit_eV": 0.98, "dimensions_of_bonding": 2, "is_polar": true, "nearest_neighbours_Å": {"Mo–Te": 2.72}, "neighbours": {"Mo1": "6 Te at 2.72 Å [MoTe₆ trigonal prism]", "Mo2": "6 Te at 2.72 Å [MoTe₆ trigonal prism]", "Te1": "3 Mo at 2.72 Å", "Te2": "3 Mo at 2.72 Å", "Te3": "3 Mo at 2.72 Å", "Te4": "3 Mo at 2.72 Å"}, "shortest_distances_of_other_pairs_Å": {"Mo–Mo": 3.55}, "lowest_mixture_of_other_formulas": [{"formula": "MoTe3", "space_group": "P2_1/c", "share_of_atoms": 0.533, "formation_energy_eV_per_atom": -0.172, "structure_is_by_analogy": true}, {"formula": "Mo3Te4", "space_group": "R-3", "share_of_atoms": 0.467, "formation_energy_eV_per_atom": -0.291, "structure_is_from": "the Materials Project"}], "energy_above_that_mixture_meV_per_atom": -71}, "measured": ["Measured on MoTe2 (2H, P63/mmc): band gap 1.0 eV.", "Measured on MoTe2 (2H, P63/mmc): band gap 1.0 eV (bulk, indirect).", "Measured on Te2Mo (P63/mmc): band gap 0.94 eV (room-temperature photoluminescence).", "Measured on MoTe2 (P63/mmc): cohesive energy 4.05 eV per atom (heats of formation).", "Measured on MoTe2 (hexagonal, P63/mmc): density 7.7 g/cm³ (298 K).", "Measured on MoTe2 (P63/mmc): density 7.7 g/cm³.", "Measured on MoTe2 (P21/m): formation enthalpy -84 kJ/mol, or -0.2902 eV/atom (powder, 298.15 K, quoted from O'Hare and Hope).", "Measured on MoTe2 (P21/m): formation enthalpy -84 kJ/mol (powder, 298.15 K, quoted from O'Hare and Hope).", "Measured on Te2Mo (P63/mmc): smallest direct gap 1.03 eV (room-temperature photoluminescence).", "Measured on MoTe2 (P63/mmc): smallest direct gap 1.06 eV (spectroscopic ellipsometry).", "Measured on MoTe2 (P63/mmc): smallest direct gap 1.06 eV (roughly, as the A exciton's energy, at an unstated temperature, by spectroscopic ellipsometry, on exfoliated multilayer flakes).", "Measured on Te2Mo (P63/mmc): volume 24.96 Å³/atom (diffraction)."], "structure": {"cell": {"a": 3.547, "c": 28.716}, "sites": [["Mo", "2b", "1/3", "2/3", 0], ["Mo", "2b", "1/3", "2/3", 0.2523], ["Te", "2a", 0, 0, 0.0624], ["Te", "2a", 0, 0, 0.4376], ["Te", "2b", "1/3", "2/3", 0.6899], ["Te", "2b", "1/3", "2/3", 0.8147]], "relaxed_in": "r²SCAN+rVV10", "before_relaxation": {"source": "a calculated one from the Open Quantum Materials Database", "space_group": "P6_3mc", "cell": {"a": 3.551, "c": 29.46}, "sites": [["Mo", "2b", "1/3", "2/3", 0], ["Mo", "2b", "1/3", "2/3", 0.254], ["Te", "2a", 0, 0, 0.0614], ["Te", "2a", 0, 0, 0.4385], ["Te", "2b", "1/3", "2/3", 0.6926], ["Te", "2b", "1/3", "2/3", 0.8154]]}}, "notes_on_the_results": {"notes": ["Through its 6 Te, each Mo shares edges with 6 Mo.", "The strongest bonds, judged by their lengths, form layers, and the shortest contact between those is Te–Te at 4.08 Å.", "The crystal lies 8 meV per atom above another structure of this formula, a measured one (COD 9009147) in space group P6_3/mmc. That structure has a formation energy of −0.306 eV per atom and 25.7 Å³ per atom, and is listed with 6 atoms in its primitive cell. On its own mesh of k-points, that structure's gap is 0.9 eV in r²SCAN+rVV10 (a full calculation, which looks between those k-points, may find it up to 1 eV narrower, or closed).", "No moments survive from a start with parallel spins.", "The band gap is indirect, from Γ to a point near k = (0.21, 0.19, 0). The least direct gap lies at K. Here k is in the reciprocal axes of the conventional cell."]}, "run_times": {"relaxation_and_ground_state": ["The learned potential PET-MAD, first guess at the structure, which DFT may not use (12 atoms): 11 s on 4 vCPUs (Intel Xeon).", "r²SCAN+rVV10 single point, 2 runs (12 atoms): 10 s (36 k-points) and 22 s (49 k-points, spin-polarised) on 4 vCPUs (AMD EPYC).", "r²SCAN+rVV10 relaxation (12 atoms, 49 k-points, 7 steps): 33 s on 4 vCPUs (AMD EPYC).", "r²SCAN+rVV10 relaxation (12 atoms, 242 k-points, 2 steps): 14 s on 16 vCPUs (AMD EPYC).", "r²SCAN+rVV10 single point with band energies (12 atoms, 49 k-points, bands at 39 k-points): 17 s on 16 vCPUs (AMD EPYC).", "r²SCAN+rVV10 single point with band energies, 2 runs (12 atoms, 49 k-points): 20 s (bands at 14 k-points) and 26 s (bands at 24 k-points) on 4 vCPUs (AMD EPYC).", "r²SCAN+rVV10+SOC single point with band energies (12 atoms, 36 k-points, bands at 11 k-points): 17 s on 16 vCPUs (AMD EPYC).", "Together these used 21 vCPU-minutes."]}}